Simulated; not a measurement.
{"formula": "LiCr2TiSe6", "space_group": "P-3m1", "property": "magnetic ground state among collinear orders", "method": {"name": "r²SCAN+rVV10", "program": "dft", "known_error": "On metals of V to Ni other than oxides and halides in our tests, it told rightly whether a magnet has a net moment or is an antiferromagnet in 82 of 96, made strong magnets' net moments 14% too large on average, and gave moments to 13 of 22 that have no magnetic order. Its competing phases and elements may have used any of our builds. Put on one zero, their energies agreed within 0.13 meV per atom in nine of ten, but about one magnetic run in fifty ended in another state."}, "notes": ["The moments are spins alone, and a site's is that within a sphere whose radius is about 0.4 of its atom's shortest bond.", "A label such as Se1 counts that element's sites, in the structure's order.", "Plain r²SCAN's moments in the antiferromagnetic metals that we tested were about right where the measured ones are large, but 1 to 2 μB too high where those are about 2 μB or less. Plain r²SCAN also gives moments, small or large, to many metals that have no magnetic order.", "Without a U, r²SCAN+rVV10 can turn an insulating sulfide or selenide with moments into a metal, as r²SCAN did GaV₄S₈ in our tests, though most such metals had no gap in HSE06 either."], "caution": "Some of these results are doubtful; see the notes after them.", "values": {"magnetic_order": "antiferromagnetic", "kind_of_order_is_decided_in_this_method": false, "net_moment_μB_per_formula_unit": 0.0, "site_moments_μB": {"Cr": [2.82, -2.82], "Se1": [0.14, -0.14], "Se3": [0.19, -0.19]}, "list_of_orders": [{"order": "the ground state's order (spins opposed in none of the Cr–Cr pairs at 3.58 Å, none at 6.43 Å and all at 11.63 Å)", "energy_meV_per_magnetic_atom": -0.8}, {"order": "parallel spins", "energy_meV_per_magnetic_atom": 0}, {"order": "spins opposed in none of the Cr–Cr pairs at 3.58 Å, all at 6.43 Å and none at 11.63 Å", "energy_meV_per_magnetic_atom": 0.8}, {"order": "spins opposed in none of the Cr–Cr pairs at 3.58 Å, all at 6.43 Å and all at 11.63 Å", "energy_meV_per_magnetic_atom": 1.5}]}, "structure": {"cell": {"a": 3.583, "c": 17.958}, "sites": [["Li", "1a", 0, 0, 0], ["Cr", "2c", 0, 0, 0.1786], ["Ti", "1b", 0, 0, 0.5], ["Se", "2d", "1/3", "2/3", 0.0958], ["Se", "2d", "1/3", "2/3", 0.4165], ["Se", "2d", "1/3", "2/3", 0.7448]], "relaxed_in": "r²SCAN+rVV10", "starting_structure": "a calculated one, made by putting other elements into a structure from the Materials Project or the Crystallography Open Database and relaxing it with the learned potential PET-OMat"}, "ground_state": {"method": "r²SCAN+rVV10", "program": "dft", "energy_above_hull_meV_per_atom": 22}, "notes_on_the_results": {"notes": ["By their coarse meshes of k-points, the list's energies can be several meV off.", "The crystal's relaxation moved far from the starting structure.", "The magnetic order is undecided, since the lowest states are too close to rank with confidence. One of them has a net moment of 5.3 μB per formula unit, and the values are for another. Spins are parallel out to 11.45 Å, and opposed in all of the Cr–Cr pairs at 11.54 Å and in all at 12.09 Å. The spins form (001) layers 6.4 to 11.5 Å apart, two up and two down.", "This is the lowest state found from 16 collinear starts. The list's distances and energies, per Cr, are from rougher runs with fewer k-points, on the structure relaxed from parallel spins. With the two compared states relaxed and with the full k-points, this state lies 2.8 meV per Cr below parallel spins. The list leaves out further states, from +32 up."]}}